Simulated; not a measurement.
{"formula": "LaCu2InSi", "space_group": "P4/nmm", "property": "optical response and colour of a metal", "method": {"name": "r²SCAN", "program": "dft", "known_error": "In our tests on 21 metals, its reflectance near 633 nm missed the measured one by 4 percentage points in the median, but by 19 to 28 in copper, TiN and AuAl₂, and in an earlier test by 38 in VN."}, "notes": ["The spectrum is that of independent particles, without local fields or spin–orbit coupling. The free electrons' damping isn't calculated, but taken as 0.1 eV. The transitions between bands are smeared by 0.1 eV, and their lifetimes, which would smooth peaks and dips, are left out.", "A reflectance is a flat surface's at normal incidence, and the colour is that of its mirror reflection in daylight. They and ε are means over polarisations. The film is free-standing and has that mean ε, and the sunlight is AM1.5G. The sphere is far smaller than the wavelength, and a value for a range is a mean over photon energy.", "r²SCAN puts the filled d bands of Cu too high, so any transitions from them begin too low, in a true metal by some tenths of an eV. r²SCAN misplaces the f levels of La, so the transitions from or to them are unreliable.", "The lowest plasmon is taken as the first energy at which ε₁ rises through zero with an ε₂ under 2, or under 5 if that zero is sharp. The strongest peak of energy loss can lie far higher. Over 8 eV ε₁ often grazes zero, so the plasmon can be many eV wide, and another zero could have counted. Its energy hasn't been tested against measurement."], "values": {"unscreened_plasma_energy_of_free_electrons_eV": 5.05, "least_unscreened_plasma_energy_over_polarisations_eV": 4.58, "polarisation_of_plasmon_and_onset": "across c", "lowest_plasmon_eV": 13.61, "interband_onset_eV": null, "reflectance_percent": {"450 nm": 47, "550 nm": 49, "633 nm": 48, "650 nm": 48}, "permittivity_at_633_nm": {"ε1": 2.0, "ε2": 16}, "interband_ε2": {"0.5 eV": 34, "0.75 eV": 29, "1 eV": 22, "1.25 eV": 16, "1.5 eV": 12, "2 eV": 16, "3 eV": 13, "5 eV": 7.7}, "colour_CIELAB": {"L*": 75, "a*": -1, "b*": 1, "C*": 2}, "sunlight_absorbed_by_an_opaque_piece_percent": 44, "daylight_through_a_10_nm_film_percent": 28, "width_of_hyperbolic_range_eV": 0.0, "absorption_of_a_small_sphere_in_water_um2_per_um3": {"400 to 700 nm": 16, "700 to 1350 nm": 8.1}, "mean_interband_ε2_from_800_to_2500_nm": 22}, "structure": {"origin_choice": 2, "cell": {"a": 4.257, "c": 10.517}, "sites": [["La", "2c", 0.25, 0.25, 0.2225], ["Cu", "2a", 0.75, 0.25, 0], ["Cu", "2c", 0.25, 0.25, 0.6596], ["In", "2b", 0.75, 0.25, 0.5], ["Si", "2c", 0.25, 0.25, 0.8824]], "relaxed_in": "r²SCAN", "starting_structure": "a guess, made by putting other elements into another crystal's structure, and relaxing or resizing it with learned potentials"}, "ground_state": {"method": "r²SCAN", "program": "dft", "energy_above_hull_meV_per_atom": 0, "magnetic_order": "none"}, "notes_on_the_results": {"notes": ["The free electrons' plasma energy is 5.05 eV (5.3 across c and 4.6 along c). The plasmon is given for light polarised across c, where the crystal conducts best. That polarisation's ε₁ first rises through zero at 1.52 eV, but with an ε₂ of 13 that is too damped to count as a plasmon. The lowest zero that is sharp, or has little loss, is the plasmon at 13.61 eV.", "Up to 8 eV, the mean ε₂ of the transitions between bands has a local peak of 16 at 2.2 eV. For light polarised across c, the ε₂ of the transitions between bands is already over 1 at 0.3 eV, the lowest energy that is looked at, so no onset is given. A clear window, in which it stays under 1 just above the plasmon, is looked for only where the plasmon lies under 5 eV.", "At 633 nm, depending on the polarisation, it reflects 51% across c and 42% along c, a contrast of 9 points.", "Between 0.5 and 5 eV, a small sphere of it in water absorbs with its most prominent peak at 1.50 eV, where its cross-section for each volume is 12 μm² per μm³ and ε is −3.6 + 12i for the polarisation that absorbs most. By 5 eV that cross-section has risen further, to 68. The sphere's plasmon needs ε₁ near −3.5 and a small ε₂.", "From 2.24 eV to 3.78 eV, ε₁ is negative for one polarisation and positive for another, and that is the widest of several such stretches. But to count as hyperbolic it has to be larger in size than ε₂ in both, and no such range is 0.05 eV wide. Within that stretch it comes nearest at 3.16 eV, where ε is −1.9 + 12i across c and 1.6 + 12i along c."]}, "run_times": {"this_property": ["r²SCAN single point with independent-particle optics (10 atoms, 294 k-points, 80 empty bands, k·p interpolation between the k-points): 32 min on 4 vCPUs (AMD EPYC)."]}}